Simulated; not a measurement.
{"formula": "Li4Y3USe8", "space_group": "R-3m", "property": "Bader charges", "method": {"name": "r²SCAN, with Bader's analysis of the density", "program": "our DFT code", "known_error": "In our tests on over 100 crystals, our DFT code's and VASP's mean charges of an element differed by 0.01 e in the median, and by about 0.3 e at most, in perchlorates, where our DFT code's match a calculation with all the electrons."}, "notes": ["A Bader charge is not an oxidation state: in a salt it's usually smaller, and in an alloy it also counts how the atoms share the space.", "Our own script averages the atoms' charges, and gives any maximum of the density on a bond between two like atoms of a non-metal or metalloid to those atoms.", "The values leave out spin–orbit coupling.", "The remaining notes are on the crystal's structure and ground state.", "A partly filled 5f shell has several states in r²SCAN, and a calculation can end in one that is up to 0.1 eV per atom above the lowest, with another gap and another ranking of the magnetic orders.", "The ground state's moments on uranium are the spins alone, without the orbital moments that spin–orbit coupling brings. The real moments on uranium, and their order, may be quite different, or they may vanish.", "r²SCAN puts the filled 5f levels of uranium too high and the empty ones too low, so the real gap may be much wider than r²SCAN's.", "The ground state's band edges weren't searched for again with spin–orbit coupling, so its gap with that may be too wide. The ground state's two gaps alone don't show whether spin–orbit coupling has inverted the bands.", "r²SCAN can choose the wrong magnetic order, or give one to a crystal that really has none."], "values": {"mean_charges_e": {"Li": 0.91, "Y": 1.96, "U": 1.83, "Se": -1.42}, "mean_basin_volumes_Å3": {"Li": 4.1, "Y": 15.1, "U": 21.8, "Se": 36.8}}, "structure": {"cell": {"a": 8.192, "c": 19.524}, "sites": [["Li", "3a", 0, 0, 0], ["Li", "9e", 0.5, 0, 0], ["Y", "9d", 0.5, 0, 0.5], ["U", "3b", 0, 0, 0.5], ["Se", "6c", 0, 0, 0.2504], ["Se", "18h", 0.1633, 0.8367, 0.082]], "relaxed_in": "r²SCAN", "starting_structure": "a calculated one from the Alexandria database"}, "ground_state": {"method": "r²SCAN", "program": "our DFT code", "energy_above_hull_meV_per_atom": 12, "magnetic_order": "antiferromagnetic"}, "run_times": {"this_property": ["Our DFT code, r²SCAN single point with Bader charges (32 atoms, 392 k-points, spin-polarised): 11 min on 32 vCPUs (Intel Xeon)."]}}